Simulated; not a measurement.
{"formula": "CaGeO3", "space_group": "I4_1/a", "property": "electronic permittivity and Born charges", "method": {"name": "HSE06 perturbation theory, with the ions held, on the structure from r²SCAN", "program": "dft", "known_error": "In our tests of HSE06 on 19 crystals without moments, the electronic permittivity was typically 2% from the measured one, and at worst 35% too low."}, "notes": ["The indices and the reflectance, at normal incidence, hold well below the gap and above the vibrations, and the polarisability is by Clausius and Mossotti's relation. A single permittivity is a mean over directions, and the single index and the reflectance follow from the mean electronic permittivity. The principal indices are listed lowest first, and the birefringence is their spread.", "Tensors have x along a and y in the plane of a and b, and a Born tensor is that of the atom at its site's listed position, with a row for each direction of the field. An element's sites are numbered in the structure's order.", "The structure's stability wasn't tested in HSE06.", "The remaining notes are on the crystal's structure and ground state.", "The measured crystal that matches it was made under high pressure, and may be only metastable at normal pressure.", "The gap in r²SCAN is typically 20 to 30% too narrow, by our tests."], "structure": {"origin_choice": 2, "cell": {"a": 12.519, "c": 12.363}, "sites": [["Ca", "8c", 0, 0, 0], ["Ca", "8e", 0, 0.25, 0.373], ["Ca", "16f", 0.1244, 0.0034, 0.2473], ["Ge", "4a", 0, 0.25, 0.125], ["Ge", "4b", 0, 0.25, 0.625], ["Ge", "8d", 0, 0, 0.5], ["Ge", "16f", 0.1266, 0.0148, 0.7429], ["O", "16f", 0.0305, 0.0666, 0.8292], ["O", "16f", 0.0406, 0.1468, 0.5346], ["O", "16f", 0.0423, 0.4569, 0.3606], ["O", "16f", 0.0677, 0.3332, 0.0331], ["O", "16f", 0.1391, 0.4739, 0.5563], ["O", "16f", 0.1717, 0.0384, 0.0503]], "relaxed_in": "r²SCAN", "starting_structure": "a measured one from the Crystallography Open Database"}, "values": {"electronic_permittivity": 3.27, "refractive_index": 1.81, "principal_refractive_indices": [1.808, 1.809, 1.809], "birefringence": 0.001, "reflectance_below_the_gap": 0.083, "electronic_polarisability_Å3_per_formula_unit": 6.23, "electronic_permittivity_tensor": [[3.27, 0, 0], [0, 3.27, 0], [0, 0, 3.27]], "born_charges_e": [{"site": "Ca1", "mean": 2.47, "tensor": [[2.54, 0.17, -0.09], [0.05, 2.44, 0.1], [-0.28, -0.04, 2.43]]}, {"site": "Ca2", "mean": 2.43, "tensor": [[2.31, 0.2, 0], [0.26, 2.3, 0], [0, 0, 2.69]]}, {"site": "Ca3", "mean": 2.45, "tensor": [[2.66, 0.02, -0.05], [-0.03, 2.37, -0.24], [-0.11, -0.27, 2.31]]}, {"site": "Ge1", "mean": 3.13, "tensor": [[2.95, -0.05, 0], [0.05, 2.95, 0], [0, 0, 3.48]]}, {"site": "Ge2", "mean": 3.38, "tensor": [[3.35, 0.33, 0], [-0.33, 3.35, 0], [0, 0, 3.44]]}, {"site": "Ge3", "mean": 4.32, "tensor": [[4.23, -0.48, 0.18], [-0.15, 4.49, 0.81], [0.4, 0.41, 4.25]]}, {"site": "Ge4", "mean": 3.24, "tensor": [[3.45, 0.09, 0.14], [0.17, 3.13, -0.16], [0.29, 0.26, 3.15]]}, {"site": "O1", "mean": -1.93, "tensor": [[-2.0, 0.07, 0.27], [0.12, -1.75, -0.13], [0.35, -0.18, -2.03]]}, {"site": "O2", "mean": -2.04, "tensor": [[-1.52, 0, 0.03], [0.08, -2.74, -0.67], [0.01, -0.51, -1.86]]}, {"site": "O3", "mean": -2.02, "tensor": [[-1.85, -0.07, 0.52], [-0.15, -1.6, 0.16], [0.61, 0.23, -2.59]]}, {"site": "O4", "mean": -1.99, "tensor": [[-1.93, -0.27, 0.26], [-0.29, -2.02, 0.31], [0.16, 0.26, -2.01]]}, {"site": "O5", "mean": -2.02, "tensor": [[-2.52, 0.56, 0.03], [0.44, -1.88, 0], [-0.03, -0.08, -1.66]]}, {"site": "O6", "mean": -1.94, "tensor": [[-2.14, -0.36, 0.25], [-0.28, -1.95, 0.13], [0.24, 0.22, -1.72]]}]}, "ground_state": {"method": "r²SCAN", "program": "dft", "energy_above_hull_meV_per_atom": 0, "magnetic_order": "none"}, "run_times": {"this_property": ["HSE06 single point (80 atoms, 4 k-points): 60 s on 16 vCPUs (AMD EPYC).", "HSE06 DFPT permittivity and Born charges with their ground state (80 atoms, 4 k-points, further k-points of its own for the field's response): 3.5 min on 32 vCPUs (AMD EPYC).", "Together these used 2.1 vCPU-hours."]}}